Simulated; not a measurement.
{"formula": "Zr2Cr4Ga3C3", "space_group": "C2/c", "property": "magnetic ground state among collinear orders", "method": {"name": "r²SCAN", "program": "dft", "known_error": "On metals of V to Ni other than oxides and halides in our tests, it told rightly whether a magnet has a net moment or is an antiferromagnet in 82 of 96, made strong magnets' net moments 14% too large on average, and gave moments to 13 of 22 that have no magnetic order. Its competing phases and elements may have used any of our builds. Put on one zero, their energies agreed within 0.13 meV per atom in nine of ten, but about one magnetic run in fifty ended in another state."}, "notes": ["The moments are spins alone, and a site's is that within a sphere whose radius is about 0.4 of its atom's shortest bond.", "A label such as Cr1 counts that element's sites, in the structure's order.", "Plain r²SCAN's moments in the antiferromagnetic metals that we tested were about right where the measured ones are large, but 1 to 2 μB too high where those are about 2 μB or less. Plain r²SCAN also gives moments, small or large, to many metals that have no magnetic order."], "caution": "Some of these results are doubtful; see the notes after them.", "values": {"magnetic_order": "antiferromagnetic", "kind_of_order_is_decided_in_this_method": true, "net_moment_μB_per_formula_unit": 0.0, "site_moments_μB": {"Cr1": [1.5, -1.5], "Cr2": [1.49, -1.49], "Ga1": [0.05, -0.05], "Ga2": [0.05, -0.05]}, "list_of_orders": [{"order": "the ground state's order (spins opposed in all of the Cr1–Cr1 pairs at 2.60 Å, all of the Cr2–Cr2 pairs at 2.60 Å, all of the Cr1–Cr2 pairs at 2.62 Å and none at 4.47 Å)", "energy_meV_per_magnetic_atom": -65}, {"order": "spins opposed in all of the Cr1–Cr1 pairs at 2.60 Å, all of the Cr2–Cr2 pairs at 2.60 Å, all of the Cr1–Cr2 pairs at 2.62 Å and all at 4.47 Å", "energy_meV_per_magnetic_atom": -41}, {"order": "spins opposed in half of the Cr1–Cr1 pairs at 2.60 Å, half of the Cr2–Cr2 pairs at 2.60 Å, half of the Cr1–Cr2 pairs at 2.62 Å and half at 4.47 Å", "energy_meV_per_magnetic_atom": -25}, {"order": "parallel spins (1.0 μB on Cr)", "energy_meV_per_magnetic_atom": 0}]}, "structure": {"cell": {"a": 9.063, "b": 5.234, "c": 13.185, "beta": 103.33}, "sites": [["Zr", "8f", 0.0429, 0.0811, 0.8876], ["Cr", "8f", 0.1091, 0.4111, 0.0768], ["Cr", "8f", 0.227, 0.4192, 0.4231], ["Ga", "4e", 0, 0.4431, 0.25], ["Ga", "8f", 0.2368, 0.1524, 0.2504], ["C", "4c", 0.25, 0.25, 0], ["C", "8f", 0.0857, 0.257, 0.4999]], "relaxed_in": "r²SCAN", "starting_structure": "a calculated one from the Open Quantum Materials Database"}, "ground_state": {"method": "r²SCAN", "program": "dft", "energy_above_hull_meV_per_atom": 0}, "notes_on_the_results": {"notes": ["By their coarse meshes of k-points, the list's energies can be several meV off.", "Spins are opposed in all of the Cr1–Cr1 pairs at 2.65 Å and in all of the Cr2–Cr2 pairs at 2.65 Å. The spins form (001) layers 2.0 to 4.4 Å apart, two up and two down.", "This is the lowest state found from 60 collinear starts. The list's distances and energies, per Cr, are from rougher runs with fewer k-points, on the structure relaxed from parallel spins. With the two compared states relaxed and with the full k-points, this state lies 80 meV per Cr below parallel spins. The list leaves out further states, from −0.7 up."]}}